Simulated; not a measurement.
{"formula": "Sr2ZrSe4", "space_group": "Pbam", "property": "relaxed structure and formation energy", "method": {"name": "r²SCAN+rVV10", "program": "dft", "known_error": "On compounds with a large volume per atom in our tests, it missed measured formation enthalpies by 0.06 eV per atom and volumes by 1.7% on average. Its competing phases and elements may have used one too. Put on one zero, their energies agreed within 0.13 meV per atom in nine of ten, but about one magnetic run in fifty ended in another state."}, "notes": ["A learned potential took the relaxation's first steps, and DFT finished it. No distortion of lower symmetry was looked for, except any that an order of spins or orbitals brings, so the crystal may be unstable against one.", "The hull is built from a list of measured and predicted phases of these elements, in the same method. Most of those were relaxed by a learned potential and then loosely by DFT, which in a few left the potential's cell as it was.", "In our tests the cohesive energies of 22 transition metals missed by 0.4 eV per atom on average, and a compound carries its elements' errors in proportion.", "A label such as Se1 counts that element's sites, in the structure's order.", "The formation energy is relative to fcc Sr (ferromagnetic in r²SCAN+rVV10, unlike the real metal; the moments lower that metal by about 8 meV per Sr atom), ω-Zr (lower in r²SCAN+rVV10 than its usual form) and trigonal Se.", "Our list of phases has no other structure of this formula, so none was compared.", "The gap in r²SCAN+rVV10 is typically 20 to 30% too narrow, by our tests."], "structure": {"cell": {"a": 7.644, "b": 12.367, "c": 4.166}, "sites": [["Sr", "4g", 0.0935, 0.319, 0], ["Zr", "2b", 0, 0, 0.5], ["Se", "4g", 0.2254, 0.0508, 0], ["Se", "4h", 0.1215, 0.7995, 0.5]], "relaxed_in": "r²SCAN+rVV10", "before_relaxation": {"source": "a calculated one from the Alexandria database", "space_group": "Pbam", "cell": {"a": 7.718, "b": 12.512, "c": 4.202}, "sites": [["Sr", "4g", 0.096, 0.3183, 0], ["Zr", "2b", 0, 0, 0.5], ["Se", "4g", 0.2251, 0.0497, 0], ["Se", "4h", 0.1196, 0.7993, 0.5]]}}, "values": {"formation_energy_eV_per_atom": -2.003, "energy_above_hull_meV_per_atom": 34, "cohesive_energy_eV_per_atom": 4.96, "band_gap_eV": 1.19, "gap_is_direct": true, "least_direct_gap_eV": 1.19, "density_g_per_cm3": 4.91, "volume_Å3_per_atom": 28.14, "magnetic_order": "none", "dimensions_of_bonding": 3, "is_polar": false, "nearest_neighbours_Å": {"Zr–Se": 2.65, "Sr–Se": 3.02}, "neighbours": {"Sr": "7 Se at 3.02 to 3.47 Å", "Zr": "6 Se (2 at 2.65 and 4 at 2.78 Å) [ZrSe₆ octahedron, angles 83 to 97°]", "Se1": "2 Zr at 2.78 Å (97° apart) and 3 Sr (1 at 3.18, 1 at 3.24 and 1 at 3.47 Å)", "Se2": "1 Zr at 2.65 Å and 4 Sr (2 at 3.02 and 2 at 3.03 Å)"}, "lowest_mixture_of_other_formulas": [{"formula": "SrZrSe3", "space_group": "Pnma", "share_of_atoms": 0.714, "formation_energy_eV_per_atom": -1.897, "structure_is_from": "the Materials Project"}, {"formula": "SrSe", "space_group": "Fm-3m", "share_of_atoms": 0.286, "formation_energy_eV_per_atom": -2.388, "structure_is_from": "the Materials Project"}], "energy_above_that_mixture_meV_per_atom": 34}, "notes_on_the_results": {"notes": ["Through its 7 Se, Sr shares faces with 2 Sr, edges with 3 Sr and 4 Zr, and corners with 6 Sr and 2 Zr. Through its 6 Se, Zr shares edges with 8 Sr and 2 Zr, and corners with 4 Sr.", "No moments survive from a start with parallel spins.", "The band gap is direct, at Γ."]}, "run_times": {"relaxation_and_ground_state": ["The learned potential PET-MAD, first guess at the structure, which DFT may not use (14 atoms): 10 s on 4 vCPUs (Intel Xeon).", "r²SCAN+rVV10 single point (14 atoms, 30 k-points, spin-polarised): 21 s on 4 vCPUs (AMD EPYC).", "r²SCAN+rVV10 single point (14 atoms, 135 k-points): 14 s on 16 vCPUs (AMD EPYC).", "r²SCAN+rVV10 relaxation (14 atoms, 30 k-points, 5 steps): 11 s on 16 vCPUs (AMD EPYC).", "r²SCAN+rVV10 single point with band energies (14 atoms, 30 k-points, bands at 66 k-points): 13 s on 16 vCPUs (AMD EPYC).", "r²SCAN+rVV10 single point with band energies (14 atoms, 30 k-points, bands at 20 k-points): 24 s on 4 vCPUs (AMD EPYC).", "Together these used 14 vCPU-minutes."]}}